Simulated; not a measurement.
{"formula": "Ru5PdAl6", "space_group": "Immm", "property": "electron–phonon coupling and superconductivity", "method": {"name": "Harmonic phonons and their coupling to the electrons by linear response in r²SCAN, without spin–orbit coupling, and then the isotropic Eliashberg equations, with an assumed μ* of 0.13, the conventional value (arXiv:cond-mat/9604124), which we take at the phonons' root mean square energy", "program": "dft", "known_error": "In our tests on 39 superconductors it gave 0.3 to 5.5 times the measured transition temperature, and typically 1.3 times, on 20 its λ was typically 1.5 times the value inferred from experiment, and a few metals that hardly superconduct, or don't, got transitions of up to 12 K."}, "notes": ["The mesh of phonons stands for a supercell 13 Å wide. The electrons' smearing of 0.4 eV, with which the phonons were calculated, can hide a weak charge-density wave. For the sums over the Fermi surface, the phonons and their coupling were interpolated onto a much denser mesh.", "A transition temperature of zero means that none was found down to 0.1 K."], "caution": "Some of these results are doubtful; see the notes after them.", "values": {"electron_phonon_coupling_lambda": 0.28, "lambda_by_the_element_that_moves": {"Ru": 0.17, "Pd": 0.03, "Al": 0.08}, "three_lowest_branches_share_of_lambda_percent": 14, "most_strongly_coupled_share_of_the_zone_that_gives_half_of_lambda_percent": 43, "superconducting_temperature_K": 0.0, "superconducting_temperature_at_other_mu_star_K": {"0.10": 0, "0.16": 0}, "superconducting_temperature_anisotropic_K": 0.0, "sommerfeld_coefficient_with_phonon_enhancement_mJ_per_K2_per_mol_of_formula_units": 23, "states_of_both_spins_at_fermi_level_per_eV_per_atom": 0.64, "plasma_energy_eV": 5.1, "root_mean_square_fermi_speed_1e6_m_per_s": 0.45, "coupling_weighted_logarithmic_mean_phonon_energy_meV": 22, "coupling_weighted_root_mean_square_phonon_energy_meV": 26, "lambda_times_mean_square_phonon_energy_meV2": 180, "phonon_energy_below_which_half_of_lambda_lies_meV": 21, "highest_phonon_energy_meV": 45}, "structure": {"cell": {"a": 4.225, "b": 5.99, "c": 12.655}, "sites": [["Ru", "2a", 0, 0, 0], ["Ru", "4i", 0, 0, 0.3392], ["Ru", "4j", 0.5, 0, 0.1682], ["Pd", "2d", 0.5, 0, 0.5], ["Al", "4h", 0, 0.2629, 0.5], ["Al", "8l", 0, 0.2434, 0.1706]], "relaxed_in": "r²SCAN", "starting_structure": "a calculated one from the Alexandria database"}, "ground_state": {"method": "r²SCAN", "program": "dft", "energy_above_hull_meV_per_atom": 2, "magnetic_order": "none"}, "notes_on_the_results": {"notes": ["With an eighth of the points on the mesh for the Fermi surface, λ comes out within 1%. The full mesh's density of states is within 3% of the converged one. The phonons' own mesh wasn't refined. The phonons were calculated directly at none of the wavevectors that would double the primitive cell, so an instability there could be missed."]}, "run_times": {"this_property": ["r²SCAN single point, 2 runs (12 atoms): 10 s (64 k-points) and 32 s (540 k-points) on 4 vCPUs (Intel Xeon).", "r²SCAN relaxation (12 atoms, 243 k-points, 4 steps): 12 s on 16 vCPUs (Intel Xeon).", "r²SCAN DFPT electron–phonon coupling with its ground state, Boltzmann resistivity and Eliashberg equations (12 atoms, 243 k-points, 9-point q-mesh, 4,608-point fine k- and q-mesh): 69 min on 60 vCPUs (Intel Xeon).", "Together these used 69 vCPU-hours."]}}